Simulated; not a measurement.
{"formula": "KGaCr2O8", "space_group": "C2/m", "property": "phonon spectrum", "method": {"name": "harmonic phonons by finite displacements in r²SCAN", "program": "The DFT code for the forces and phonopy 4.13 for the interpolation, with our own scripts for the force constants and sums", "known_error": "In our tests of r²SCAN on insulators without moments, the highest optical frequency at Γ, without any longitudinal shift, was typically 1.3% from the measured one (91 crystals) and the entropy at 298 K 1.2% (62), with nine in ten within about 6 and 4%, but one soft polar mode was 30% too low."}, "notes": ["The force constants are from frozen waves at 6 distinct wavevectors, on a superlattice that is at least 10 Å across.", "The LO–TO splitting is from Born charges and ε∞ found by perturbation theory with r²SCAN.", "The optical frequencies at Γ are without the shift of the longitudinal modes.", "The sums over the modes are given whether or not the crystal survives to each temperature, and leave out anharmonicity and thermal expansion.", "An instability between the calculated wavevectors could be missed, as could a weak one to a uniform strain.", "The Debye temperature is that of a Debye spectrum with the same mean frequency, and can lie far from the usual one, which rests on the sound waves.", "Wavevectors q are in the reciprocal axes of the conventional cell.", "The remaining notes are on the crystal's structure and ground state.", "In a chromate or an alkali metal's vanadate, the gap in r²SCAN can be too wide, as four were by 15 to 23% in our tests."], "caution": "Some of these results are doubtful; see the notes after them.", "structure": {"cell": {"a": 8.53, "b": 5.441, "c": 7.676, "beta": 95.2}, "sites": [["K", "2a", 0, 0, 0], ["Ga", "2c", 0, 0, 0.5], ["Cr", "4i", 0.3757, 0, 0.7038], ["O", "4i", 0.2288, 0, 0.552], ["O", "4i", 0.3165, 0, 0.8951], ["O", "8j", 0.0162, 0.2485, 0.3181]], "relaxed_in": "r²SCAN", "starting_structure": "a calculated one from the Materials Cloud three-dimensional crystals database, as copied in the data set Massive Atomic Diversity"}, "values": {"has_imaginary_modes": null, "highest_frequency_cm-1": 1048, "optical_frequencies_at_gamma_cm-1": [73, 81, 93, 119, 130, 137, 141, 144, 176, 195, 203, 220, 255, 286, 318, 359, 368, 377, 400, 403, 406, 413, 443, 460, 468, 814, 861, 866, 885, 960, 967, 992, 1041], "highest_longitudinal_frequency_at_gamma_cm-1": 1048, "frequencies_at_zone_boundary_cm-1": {"q = (1, 0, 1/2)": [12, 65, 83, 85, 90, 120, 130, 147, 149, 150, 172, 191, 202, 224, 239, 249, 255, 312, 339, 354, 375, 376, 403, 409, 411, 457, 464, 481, 829, 874, 914, 920, 960, 1001, 1002, 1035], "q = (0, 0, 1/2)": [31, 41, 47, 59, 66, 105, 114, 139, 140, 141, 154, 174, 195, 198, 221, 259, 283, 333, 364, 369, 376, 399, 403, 407, 412, 443, 460, 477, 814, 861, 866, 886, 967, 972, 1044, 1045], "q = (1/2, 1/2, 0)": [39, 69, 82, 94, 97, 113, 114, 148, 163, 175, 193, 204, 217, 218, 240, 249, 268, 306, 329, 351, 366, 391, 399, 416, 424, 441, 470, 472, 841, 878, 897, 916, 961, 1002, 1012, 1022], "q = (1, 0, 0)": [48, 66, 79, 89, 92, 94, 112, 141, 160, 162, 174, 188, 203, 229, 239, 250, 257, 311, 339, 358, 370, 376, 397, 406, 415, 455, 465, 483, 829, 873, 918, 919, 957, 996, 1015, 1031], "q = (1/2, 1/2, 1/2)": [53, 69, 83, 91, 106, 121, 123, 139, 158, 163, 193, 196, 218, 223, 241, 250, 268, 306, 329, 351, 370, 391, 402, 403, 424, 445, 469, 472, 840, 877, 902, 919, 955, 1001, 1012, 1026]}, "dispersion_cm-1": {"(ζ, 0, 0)": {"ζ = 0": [0, 0, 0, 78, 81, 93, 119, 132, 137, 141, 144, 176, 195, 203, 255, 268, 286, 328, 359, 368, 377, 400, 403, 413, 419, 443, 460, 471, 814, 861, 866, 923, 967, 984, 1028, 1041], "ζ = 1/2*": [41, 47, 53, 84, 85, 91, 116, 141, 142, 151, 160, 180, 201, 214, 239, 258, 289, 303, 355, 360, 382, 393, 394, 406, 417, 449, 463, 479, 822, 867, 892, 921, 964, 990, 1021, 1035], "ζ = 1": [48, 66, 79, 89, 92, 94, 112, 141, 160, 162, 174, 188, 203, 229, 239, 250, 257, 311, 339, 358, 370, 376, 397, 406, 415, 455, 465, 483, 829, 873, 918, 919, 957, 996, 1015, 1031]}, "(0, ζ, 0)": {"ζ = 0": [0, 0, 0, 73, 84, 93, 119, 130, 137, 141, 144, 176, 203, 220, 227, 286, 297, 318, 359, 376, 377, 400, 403, 406, 413, 443, 464, 468, 814, 866, 885, 960, 967, 980, 992, 1041], "ζ = 1/2*": [30, 78, 84, 97, 98, 119, 140, 142, 153, 157, 189, 197, 205, 228, 248, 263, 283, 287, 333, 352, 372, 386, 389, 413, 440, 442, 452, 477, 864, 865, 894, 925, 953, 1000, 1010, 1024], "ζ = 1": [48, 66, 79, 89, 92, 94, 112, 141, 160, 162, 174, 188, 203, 229, 239, 250, 257, 311, 339, 358, 370, 376, 397, 406, 415, 455, 465, 483, 829, 873, 918, 919, 957, 996, 1015, 1031]}, "(0, 0, ζ)": {"ζ = 0": [0, 0, 0, 73, 81, 93, 119, 137, 141, 144, 144, 185, 195, 203, 221, 255, 286, 330, 363, 368, 377, 400, 403, 407, 413, 443, 460, 477, 814, 861, 866, 885, 967, 972, 1041, 1048], "ζ = 1/4*": [21, 26, 40, 62, 70, 103, 117, 135, 140, 143, 150, 180, 195, 201, 221, 257, 284, 331, 364, 368, 376, 400, 403, 407, 412, 443, 460, 477, 814, 861, 866, 885, 967, 972, 1042, 1047], "ζ = 1/2": [31, 41, 47, 59, 66, 105, 114, 139, 140, 141, 154, 174, 195, 198, 221, 259, 283, 333, 364, 369, 376, 399, 403, 407, 412, 443, 460, 477, 814, 861, 866, 886, 967, 972, 1044, 1045]}}, "density_of_states": {"bin_width_cm-1": 100, "percent_of_modes": [13, 21, 14, 15, 15, 0, 0, 0, 8, 8, 6]}, "mean_frequency_cm-1": 403, "mean_frequency_by_element_cm-1": {"K": 106, "Ga": 217, "Cr": 455, "O": 450}, "debye_temperature_of_the_mean_frequency_K": 773, "widest_gap_cm-1": 331, "branch_groups": [{"branches": 28, "range_cm-1": [0, 483], "kinetic_energy_percent": {"O": 64, "Cr": 15, "Ga": 11, "K": 11}}, {"branches": 8, "range_cm-1": [814, 1048], "kinetic_energy_percent": {"O": 76, "Cr": 24}}], "zero_point_energy_meV_per_atom": 74.9, "vibrational_free_energy_meV_per_atom": {"50 K": 75, "100 K": 72, "200 K": 61, "298 K": 43, "600 K": -48, "1000 K": -222}, "vibrational_entropy_J_per_K_mol_atoms": {"50 K": 2.2, "100 K": 6.6, "200 K": 14.8, "298 K": 21.3, "600 K": 35.6, "1000 K": 47.5}, "isochoric_heat_capacity_J_per_K_mol_atoms": {"50 K": 4.0, "100 K": 8.8, "200 K": 14.8, "298 K": 18.1, "600 K": 22.4, "1000 K": 23.9}, "isochoric_specific_heat_at_298_K_J_per_g_K": 0.637, "mean_on_site_force_constant_N_per_m": {"K": 31, "Ga": 249, "Cr": 1009, "O": 281}, "rms_displacement_along_one_axis_at_298_K_Å": null, "rms_displacement_along_one_axis_at_0_K_Å": null, "rms_displacement_by_axis_at_298_K_Å": null}, "ground_state": {"method": "r²SCAN", "program": "dft", "energy_above_hull_meV_per_atom": 0, "magnetic_order": "none"}, "notes_on_the_results": {"notes": ["No mode is imaginary at the wavevectors that were calculated. Between them the interpolation dips to 12i cm⁻¹ in a few modes, which is probably its own error. Calculated directly at q = (1/4, 0, 1/4), where it gave 10i, the lowest mode is 36 cm⁻¹.", "The mode of 12 cm⁻¹ at q = (1, 0, 1/2) is within the calculation's noise of zero, and so might be imaginary.", "The zone's boundary is listed only where a wave doubles the cell. The softest mode there has 50% of its kinetic energy on O and 44% on K. K moves furthest.", "The displacements are unsettled and may be far off, and the sums at 50 to 200 K are less sure than the rest, since they rest on the longest waves, which the interpolation makes too soft.", "The dispersion's lines are in the reciprocal axes of the conventional cell, and run from Γ up to the wave that doubles the primitive cell. A point with * is interpolated, which is least sure for the lowest branches, and can make a real mode imaginary. At ζ = 0 the longitudinal modes have their shift for that direction. Here the interpolation may well make the lowest modes too soft."]}, "run_times": {"this_property": ["r²SCAN single point, 28 runs (12 atoms): from 15 s (128 k-points) to 31 s (120 k-points) on 4 vCPUs (AMD EPYC), summing to 11 min.", "r²SCAN single point, 85 runs: from 13 s (24 atoms, 64 k-points) to 61 s (96 atoms, 15 k-points) on 16 vCPUs, summing to 30 min.", "r²SCAN DFPT permittivity and Born charges with their ground state (12 atoms, 96 k-points, further k-points of its own for the field's response): 11 s on 16 vCPUs (AMD EPYC).", "phonopy, phonon spectrum and thermal properties from given force constants (12 atoms): 4 s on 4 vCPUs (AMD EPYC).", "phonopy, phonon density of states from given force constants (12 atoms): 3 s on 4 vCPUs (AMD EPYC).", "phonopy, phonon dispersion from given force constants (12 atoms): 1 s on 4 vCPUs (AMD EPYC).", "Together these used 8.8 vCPU-hours."]}}